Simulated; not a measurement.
{"formula": "ZrRh3In2", "space_group": "Cmmm", "property": "relaxed structure and formation energy", "method": {"name": "r²SCAN", "program": "dft", "known_error": "On alloys and other crystals with few anions or none in our tests, it missed measured formation enthalpies by 0.05 eV per atom and volumes by 1.5% on average. Its competing phases and elements may have used any of our builds. Put on one zero, their energies agreed within 0.13 meV per atom in nine of ten, but about one magnetic run in fifty ended in another state."}, "notes": ["A learned potential took the relaxation's first steps, and DFT finished it. No distortion of lower symmetry was looked for, except any that an order of spins or orbitals brings, so the crystal may be unstable against one.", "The hull is built from a list of measured and predicted phases of these elements, in the same method. Most of those were relaxed by a learned potential and then loosely by DFT, which in a few left the potential's cell as it was.", "In our tests the cohesive energies of 22 transition metals missed by 0.4 eV per atom on average, and a compound carries its elements' errors in proportion.", "The states at the Fermi level are averaged over about 0.1 eV.", "A label such as Rh1 counts that element's sites, in the structure's order.", "The formation energy is relative to ω-Zr (lower in r²SCAN than its usual form), fcc Rh and tetragonal In.", "Our list of phases has no other structure of this formula, so none was compared."], "structure": {"cell": {"a": 4.638, "b": 13.933, "c": 6.253}, "sites": [["Zr", "4i", 0, 0.1618, 0], ["Rh", "4k", 0, 0, 0.2578], ["Rh", "8n", 0, 0.3294, 0.2441], ["In", "2b", 0.5, 0, 0], ["In", "2c", 0.5, 0, 0.5], ["In", "4j", 0, 0.1678, 0.5]], "relaxed_in": "r²SCAN", "before_relaxation": {"source": "a calculated one from the Alexandria database", "space_group": "Cmmm", "cell": {"a": 4.687, "b": 14.083, "c": 6.281}, "sites": [["Zr", "4i", 0, 0.1619, 0], ["Rh", "4k", 0, 0, 0.2576], ["Rh", "8n", 0, 0.3293, 0.2439], ["In", "2b", 0.5, 0, 0], ["In", "2c", 0.5, 0, 0.5], ["In", "4j", 0, 0.1678, 0.5]]}}, "values": {"formation_energy_eV_per_atom": -0.717, "energy_above_hull_meV_per_atom": 26, "cohesive_energy_eV_per_atom": 5.19, "band_gap_eV": 0.0, "states_at_fermi_level_per_eV_per_atom": 0.5, "unenhanced_sommerfeld_coefficient_mJ_per_K2_per_mol_of_atoms": 1.18, "density_g_per_cm3": 10.35, "volume_Å3_per_atom": 16.84, "magnetic_order": "none", "dimensions_of_bonding": 3, "is_polar": false, "nearest_neighbours_Å": {"Rh–In": 2.76, "Zr–Rh": 2.77}, "neighbours": {"Zr": "8 Rh (2 at 2.77, 4 at 2.78 and 2 at 2.79 Å), 4 In (2 at 3.13 and 2 at 3.23 Å) and 2 Zr at 3.38 Å", "Rh1": "6 In (2 at 2.77, 2 at 2.79 and 2 at 2.82 Å), 2 Zr at 2.77 Å and 2 Rh at 3.03 and 3.22 Å", "Rh2": "5 In (1 at 2.76, 3 at 2.82 and 1 at 2.86 Å), 3 Zr (2 at 2.78 and 1 at 2.79 Å) and 4 Rh (1 at 3.05, 1 at 3.20 and 2 at 3.21 Å)", "In1": "8 Rh at 2.82 Å, 2 In at 3.13 Å and 4 Zr at 3.23 Å", "In2": "8 Rh (4 at 2.77 and 4 at 2.86 Å) and 6 In (2 at 3.13 and 4 at 3.29 Å)", "In3": "8 Rh (2 at 2.76, 2 at 2.79 and 4 at 2.82 Å), 2 Zr at 3.13 Å and 4 In (2 at 3.26 and 2 at 3.29 Å)"}, "lowest_mixture_of_other_formulas": [{"formula": "ZrRh6In5", "space_group": "Cmmm", "share_of_atoms": 0.5, "formation_energy_eV_per_atom": -0.635, "structure_is_from": "Alexandria"}, {"formula": "Rh2ZrIn", "space_group": "I4/mmm", "share_of_atoms": 0.5, "formation_energy_eV_per_atom": -0.85, "structure_is_from": "OQMD"}], "energy_above_that_mixture_meV_per_atom": 26}, "notes_on_the_results": {"notes": ["No lower state came from starting with parallel or opposed spins."]}, "run_times": {"relaxation_and_ground_state": ["The learned potential PET-MAD, first guess at the structure, which DFT may not use (12 atoms): 14 s on 4 vCPUs (AMD EPYC).", "r²SCAN single point, 9 runs (12 atoms): from 10 s (160 k-points, light settings) to 31 s (160 k-points, spin-polarised, light settings) on 4 vCPUs (AMD EPYC), summing to 3.2 min.", "r²SCAN single point, 3 runs (spin-polarised, light settings): from 9 s (12 atoms, 160 k-points) to 15 s (24 atoms, 80 k-points) on 16 vCPUs (AMD EPYC), summing to 38 s.", "r²SCAN relaxation (12 atoms, 200 k-points, 5 steps): 13 s on 16 vCPUs (AMD EPYC).", "r²SCAN single point with band energies (12 atoms, 216 k-points, bands at 214 k-points): 15 s on 16 vCPUs (AMD EPYC).", "Together these used 32 vCPU-minutes."]}}